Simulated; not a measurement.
{"formula": "K5Te3", "space_group": "I4/m", "property": "Seebeck coefficient against doping and temperature", "of": {"carriers": "electrons"}, "method": {"name": "Boltzmann equation at a constant relaxation time, on r²SCAN's bands with spin–orbit coupling and without rVV10", "program": "The DFT code and BoltzTraP2 26.3.1", "known_error": "In our tests on 18 doped crystals with gaps under 1 eV in r²SCAN, it missed 76 measured coefficients by 24 μV/K in the median, and nine in ten by under 100. Our checks add no k-points between the lines that a note describes, so a value can occasionally be off by several times what they show, above all where many bands cross near an edge, as in a supercell."}, "notes": ["The undoped values hang on the gap, and the coefficient above all on the assumption that electrons and holes have the same relaxation time.", "Each mass is that of one parabolic band with as many electrons and the same conductivity or Seebeck coefficient. Those are of the electrons alone, and count the undoped crystal's own among them.", "While one sign of carrier conducts, the coefficient depends on how the relaxation time changes with energy, and not on its length. The second set of values has scattering in proportion to the density of states, which in doped crystals missed measurements by more, nearly always falling short, and sometimes had the wrong sign.", "The highest power factor is sought among the dopings of 10¹⁷ to 10²¹ per cm³ that give the coefficient the carriers' own sign, and leave the Fermi level within 0.5 eV of the gap.", "Doping only moves the Fermi level in the static crystal's bands, which is crude at 10²¹ per cm³. Phonon drag and polarons are left out, and whether the crystal can be so doped or so heated isn't calculated."], "caution": "Some of these results are doubtful; see the notes after them.", "values": {"net_doping_per_cm3": [1e+18, 1e+19, 1e+20, 1e+21], "seebeck_coefficient_microvolt_per_K": {"300 K": [-530, -355, -147, null], "600 K": [-301, -288, -176, null], "900 K": [-209, -206, -165, null]}, "seebeck_coefficient_with_scattering_by_density_of_states_microvolt_per_K": {"300 K": [-577, -395, -185, null], "600 K": [-355, -337, -212, null], "900 K": [-255, -250, -203, null]}, "seebeck_coefficient_by_axis_microvolt_per_K": {"a": {"300 K": [790, 199, -44, null], "600 K": [487, 505, 601, null], "900 K": [405, 411, 468, null]}, "c": {"300 K": [-533, -355, -147, null], "600 K": [-307, -293, -176, null], "900 K": [-214, -210, -166, null]}}, "conductivity_over_relaxation_time_1e18_per_ohm_m_s": {"300 K": [0.14, 1.2, 12, null], "600 K": [2.5, 3.0, 12, null], "900 K": [8.6, 9.1, 15, null]}, "conductivity_over_relaxation_time_by_axis_1e18_per_ohm_m_s": {"a": {"300 K": [0.00051, 0.00016, 0.00059, null], "600 K": [0.031, 0.025, 0.005, null], "900 K": [0.088, 0.082, 0.042, null]}, "c": {"300 K": [0.42, 3.5, 35, null], "600 K": [7.3, 8.9, 35, null], "900 K": [26, 27, 44, null]}}, "undoped_seebeck_coefficient_microvolt_per_K": {"300 K": -568, "600 K": -302, "900 K": -210}, "undoped_seebeck_coefficient_with_scattering_by_density_of_states_microvolt_per_K": {"300 K": -647, "600 K": -357, "900 K": -256}, "undoped_seebeck_coefficient_by_axis_microvolt_per_K": {"a": {"300 K": 741, "600 K": 485, "900 K": 404}, "c": {"300 K": -586, "600 K": -309, "900 K": -214}}, "undoped_conductivity_over_relaxation_time_1e18_per_ohm_m_s": {"300 K": 0.061, "600 K": 2.4, "900 K": 8.6}, "undoped_conductivity_over_relaxation_time_by_axis_1e18_per_ohm_m_s": {"a": {"300 K": 0.0012, "600 K": 0.032, "900 K": 0.089}, "c": {"300 K": 0.18, "600 K": 7.1, "900 K": 26}}, "undoped_carriers_of_each_sign_per_cm3": {"300 K": 5.1e+17, "600 K": 2.1e+19, "900 K": 7.7e+19}, "fermi_level_above_the_conduction_band_bottom_eV": {"300 K": [-0.12, -0.07, 0.01, null], "600 K": [-0.11, -0.1, -0.01, null], "900 K": [-0.07, -0.07, -0.01, null]}, "conductivity_mass_in_electron_masses": {"300 K": [0.24, 0.24, 0.24, null], "600 K": [0.25, 0.25, 0.25, null], "900 K": [0.26, 0.26, 0.26, null]}, "seebeck_mass_in_electron_masses": {"300 K": [1.6, 1.6, 1.3, null], "600 K": [0.97, 0.97, 0.85, null], "900 K": [0.69, 0.69, 0.64, null]}, "highest_power_factor_over_relaxation_time_1e10_W_per_m_K2_s": {"300 K": 26, "600 K": 36, "900 K": 41}, "doping_at_that_power_factor_per_cm3": {"300 K": 7e+19, "600 K": 9e+19, "900 K": 8e+19}, "seebeck_coefficient_at_that_power_factor_microvolt_per_K": {"300 K": -187, "600 K": -185, "900 K": -175}, "gap_of_these_bands_eV": 0.32}, "structure": {"cell": {"a": 13.618, "c": 6.384}, "sites": [["K", "4d", 0, 0.5, 0.25], ["K", "8h", 0.088, 0.2191, 0], ["K", "8h", 0.2749, 0.4094, 0], ["Te", "4e", 0, 0, 0.2797], ["Te", "8h", 0.1558, 0.6561, 0]], "relaxed_in": "r²SCAN+rVV10", "starting_structure": "a measured one from the Crystallography Open Database"}, "ground_state": {"method": "r²SCAN+rVV10", "program": "dft", "energy_above_hull_meV_per_atom": 0, "magnetic_order": "none"}, "notes_on_the_results": {"notes": ["The undoped crystal's own electrons and holes change the coefficient by 10 μV/K or more up to 10¹⁸ per cm³ at 300 K, up to 10¹⁹ at 600 K and up to 10²⁰ at 900 K, and the second set's often at heavier doping and lower temperature too. Those values hang on the gap, and on giving electrons and holes the same relaxation time. r²SCAN usually makes a gap too narrow. HSE06 gives these bands a gap of 0.74 eV.", "The bands have a gap of 0.32 eV, against a gap of 0.41 eV without spin–orbit coupling.", "Within 0.3 eV of their bottom, the conduction bands have minima at the zone-boundary point k = (0.5, 0, 0.5) (one valley). Here k is in the reciprocal axes of the conventional cell. Valleys with a barrier of under 15 meV between them count as one. Where two bands cross, the interpolation can make the crossing look like a valley.", "The sums count the calculated bands' states within 1.2 eV of the band edges, with BoltzTraP2's limit on the Fermi function's argument (fd._FD_XMAX) set to 60. For the second set, our script finds the mean squared velocity at each energy in bins of 0.005 meV, on up to eight randomly shifted k-meshes.", "BoltzTraP2 interpolated the bands from 700 k-points that symmetry leaves distinct, and misses further points near the edges by about 1 meV. The crystal's lattice planes lie up to 9.6 Å apart, so each k-point near a band edge was put on a line of 12 across the zone, at right angles to those planes. As a check, the sums were repeated with lines of half as many, with other random shifts. That changes the given tables of Seebeck coefficients and conductivities by 1% or less, with a coefficient's size taken as at least 86 μV/K and at most 500.", "A null Seebeck coefficient at one doping is where the Fermi level would lie over 0.5 eV beyond the gap, which wasn't calculated.", "The values without an axis are for grains of all orientations side by side. It can conduct under 5% as well in the plane of a and b as it does at best, so the coefficient there is of little use, and a few carriers of the other sign can set it.", "The remaining notes are on the crystal's structure and ground state.", "In r²SCAN+rVV10, a gap as narrow as this crystal's is often half the real one, or less."]}, "run_times": {"this_property": ["r²SCAN single point, 2 runs (16 atoms): 13 s (24 k-points) and 18 s (81 k-points) on 4 vCPUs (Intel Xeon).", "r²SCAN single point with band energies, 2 runs (16 atoms, 45 k-points): 19 s (bands at 10 k-points) and 20 s (bands at 36 k-points) on 4 vCPUs.", "r²SCAN+SOC single point with band energies, 5 runs (16 atoms, 45 k-points): from 44 s (bands at 68 k-points) to 90 s (bands at 132 k-points) on 16 vCPUs, summing to 5.9 min.", "r²SCAN+SOC single point with band energies, 2 runs (16 atoms, 45 k-points, bands at 137 k-points): 4.3 to 4.4 min each on 16 vCPUs (Intel Xeon).", "BoltzTraP2, band interpolation and Boltzmann transport, 2 runs (16 atoms, 13 bands): 15 s (700 irreducible k-points) and 17 s (604 irreducible k-points) on 4 vCPUs (AMD EPYC).", "BoltzTraP2, band interpolation and search for valleys (16 atoms, 13 bands, 432 irreducible k-points): 6 s on 4 vCPUs (AMD EPYC).", "Together these used 4.0 vCPU-hours."]}}